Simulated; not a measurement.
{"material": "amorphous Al₄₆Si₂₉B₁₄Ca₁₁ oxide", "family": "silicate glasses and oxynitrides", "design": {"base": "Al", "second": "Si", "second_percent": 29, "third": "B", "third_percent": 14, "fourth": "Ca", "fourth_percent": 11, "nitrogen": 0}, "nominal_atomic_percent": {"Al": 17.76, "B": 5.41, "Ca": 4.25, "O": 61.39, "Si": 11.2}, "method": "One cell of this glass, which learned potentials quenched from the melt and DFT then relaxed. One cell's values scatter about the glass's. Springs kept the hot anions from pairing. So fast a quench leaves more disorder than a real glass has, and the composition may really crystallise or unmix. VASP then calculated the cells in r²SCAN+rVV10 at one k-point, without spin. A cell counts as relaxed if no force is over 0.15 eV/Å. A learned potential proposes how the ions follow a strain or a field, and directions in which it slides are pinned. That can leave one cell's modulus a fifth too high. The moduli are Voigt's averages, an upper bound. Neighbours are counted within 1.32 times the cation's usual distance to its three nearest anions, and their means are over the cations. The mean bond length averages each kind of bond's median. The formation energy is from the elements' crystals and molecules, whose runs had their own cutoff and k-meshes, with no correction. The electrons' responses are plain r²SCAN's. The spectrum is of independent electrons on a finer mesh, with the empty bands raised by HSE06's shift. Tauc's line is fitted where α is 30,000 to 200,000 per cm, and no gap is given where it ends well below the cells' lowest transitions. The index is at 633 nm, from ε∞ in a finite field, with that spectrum's dispersion.", "check_against_measurements": {"summary": "Against measurements on dense films and bulk glasses of oxides and oxynitrides, this method's mean error, and its root-mean-square error in a change, were: density 1% low and 5% (45 cases); Young's modulus 18% low and 21% (29 cases); index 1% high and 3% (34 cases); dielectric constant κ 3% low and 37% (76 cases); Tauc gap 13% low and 23% (31 cases, and 1 with no value). Over amorphous materials of all sorts, they were 1% high and 2% for 50 bond lengths, and 1% high and 13% for 53 coordination numbers. No formation energy or thermal conductivity was compared.", "properties": {"density": {"bar": "met", "least_change_taken_as_resolved": "12%"}, "Young's modulus": {"bar": "missed, with an error in a change of 21% (23% among films), against a bar of 11% and 64% for predicting no change", "least_change_taken_as_resolved": "26%"}, "refractive index": {"bar": "missed, with an error in a change of 4.1% among films, against a bar of 3.5% and 19% for predicting no change", "least_change_taken_as_resolved": "7%"}, "dielectric constant κ": {"bar": "missed, with an error in a change of 37% (45% among films), against a bar of 15% and 90% for predicting no change", "least_change_taken_as_resolved": "45%"}, "Tauc gap": {"bar": "missed, with an error in a change of 23%, against a bar of 9% and 39% for predicting no change", "least_change_taken_as_resolved": "26%"}, "mean bond length": {"bar": "missed, with an error in a change of 2.7% among films, against a bar of 2% and 22% for predicting no change", "least_change_taken_as_resolved": "4%"}, "mean coordination number": {"bar": "missed, with an error in a change of 13% (15% among films), against a bar of 10% and 69% for predicting no change", "least_change_taken_as_resolved": "17%"}}}, "caution": "Some of these results are doubtful; see the notes after them.", "atoms_in_the_cell": {"Al": 18, "B": 6, "Ca": 4, "O": 62, "Si": 11}, "density_g_per_cm3": 2.57, "youngs_modulus_gpa": 74.807, "mean_coordination": 4.205, "mean_bond_length_angstrom": 1.792, "formation_energy_ev_per_atom": -3.058, "static_dielectric_constant": 6.17, "refractive_index": 1.569, "tauc_gap_ev": 6.454, "bulk_modulus_gpa": 50.107, "shear_modulus_gpa": 29.894, "electronic_dielectric_constant": 2.429, "hse06_gap_between_levels_at_gamma_ev": 5.779, "failures": [], "structure_from_the_learned_potential": {"cubic_cell_side_angstrom": 10.925, "positions_angstrom": {"Al": [[6.402, 3.069, 0.167], [6.068, 9.493, 4.975], [0.952, 8.151, 4.487], [6.887, 10.571, 7.687], [1.16, 3.648, 3.992], [0.276, 5.822, 5.796], [9.787, 1.092, 7.563], [9.641, 1.925, 3.514], [8.832, 10.234, 1.847], [9.351, 4.387, 7.463], [2.09, 0.241, 0.616], [8.79, 4.028, 1.708], [4.454, 0.976, 6.399], [3.065, 8.534, 2.328], [5.965, 4.049, 3.161], [10.825, 6.051, 2.513], [6.321, 6.475, 5.452], [2.065, 3.321, 1.581]], "B": [[7.913, 8.42, 6.439], [2.297, 4.592, 8.984], [4.768, 1.007, 0.934], [0.491, 8.848, 1.463], [3.769, 2.417, 4.035], [6.908, 2.309, 6.916]], "Ca": [[4.261, 2.764, 9.0], [10.257, 2.145, 10.642], [1.359, 2.584, 6.743], [6.589, 7.133, 2.195]], "O": [[7.57, 2.26, 10.14], [2.17, 10.825, 9.847], [3.457, 1.685, 5.142], [4.994, 5.408, 2.693], [6.978, 3.746, 1.714], [7.658, 1.205, 7.138], [2.688, 2.945, 3.286], [1.385, 1.889, 0.813], [10.399, 9.716, 1.409], [4.789, 8.878, 1.957], [2.036, 3.301, 8.862], [4.889, 2.153, 0.193], [2.173, 9.711, 7.321], [1.79, 9.455, 1.307], [9.214, 0.545, 9.121], [7.432, 6.339, 10.743], [5.548, 2.255, 7.024], [0.861, 4.463, 2.414], [3.273, 1.031, 7.716], [3.616, 0.501, 1.381], [2.915, 6.843, 1.927], [5.55, 6.676, 8.807], [5.081, 5.777, 6.411], [9.072, 0.179, 3.471], [9.643, 2.526, 1.891], [7.94, 9.359, 5.245], [10.458, 9.134, 4.495], [5.041, 2.723, 3.706], [9.429, 4.873, 5.69], [7.777, 7.117, 6.218], [1.486, 5.489, 9.635], [9.137, 5.557, 2.445], [8.473, 0.325, 0.547], [6.602, 10.842, 9.367], [7.358, 9.282, 2.132], [1.375, 4.493, 5.497], [10.001, 6.627, 9.976], [3.403, 7.481, 7.574], [10.776, 5.649, 7.603], [7.554, 3.514, 6.568], [3.258, 4.376, 0.881], [0.346, 7.536, 1.71], [9.741, 0.28, 6.014], [10.075, 2.844, 7.643], [2.419, 8.763, 3.902], [0.14, 2.322, 4.402], [0.639, 0.794, 7.881], [0.982, 7.852, 8.693], [9.226, 4.323, 0.015], [4.972, 6.427, 0.418], [5.709, 10.613, 3.754], [1.172, 7.479, 6.167], [5.847, 7.834, 4.49], [5.537, 10.43, 6.448], [6.922, 5.025, 4.459], [5.823, 4.324, 10.011], [3.534, 5.002, 8.428], [8.276, 2.916, 4.082], [7.805, 9.095, 7.576], [0.216, 6.539, 4.171], [5.939, 0.378, 1.254], [8.315, 5.113, 8.618]], "Si": [[1.955, 8.144, 7.432], [8.127, 4.087, 5.126], [5.875, 10.038, 2.263], [9.377, 10.21, 4.861], [2.019, 0.098, 8.28], [0.33, 6.418, 9.0], [5.943, 5.916, 10.157], [7.868, 0.668, 10.038], [3.918, 5.716, 1.487], [8.749, 5.593, 10.069], [4.388, 6.235, 7.761]]}}, "structure_relaxed_by_dft": {"cubic_cell_side_angstrom": 10.913, "positions_angstrom": {"Al": [[6.396, 3.062, 0.162], [6.069, 9.49, 4.971], [0.952, 8.135, 4.476], [6.889, 10.564, 7.688], [1.158, 3.647, 3.99], [0.282, 5.818, 5.793], [9.769, 1.093, 7.558], [9.625, 1.918, 3.5], [8.838, 10.22, 1.858], [9.328, 4.384, 7.448], [2.085, 0.225, 0.621], [8.787, 4.021, 1.696], [4.453, 0.981, 6.397], [3.073, 8.523, 2.318], [5.966, 4.038, 3.149], [10.809, 6.038, 2.506], [6.298, 6.462, 5.436], [2.063, 3.31, 1.574]], "B": [[7.908, 8.4, 6.448], [2.266, 4.602, 8.998], [4.759, 1.0, 0.941], [0.498, 8.825, 1.451], [3.766, 2.402, 4.013], [6.913, 2.313, 6.916]], "Ca": [[4.228, 2.775, 9.009], [10.267, 2.17, 10.601], [1.345, 2.587, 6.748], [6.626, 7.102, 2.181]], "O": [[7.588, 2.266, 10.145], [2.19, 10.806, 9.839], [3.462, 1.678, 5.132], [4.993, 5.393, 2.68], [6.98, 3.746, 1.701], [7.667, 1.208, 7.139], [2.674, 2.931, 3.274], [1.379, 1.875, 0.813], [10.403, 9.709, 1.417], [4.795, 8.856, 1.957], [1.994, 3.307, 8.891], [4.886, 2.146, 0.195], [2.185, 9.718, 7.296], [1.801, 9.425, 1.289], [9.216, 0.545, 9.12], [7.418, 6.322, 10.744], [5.549, 2.255, 7.028], [0.857, 4.455, 2.407], [3.267, 1.053, 7.71], [3.605, 0.502, 1.397], [2.904, 6.832, 1.937], [5.548, 6.664, 8.785], [5.055, 5.76, 6.393], [9.069, 0.175, 3.476], [9.631, 2.518, 1.878], [7.927, 9.355, 5.245], [10.439, 9.102, 4.503], [5.036, 2.708, 3.667], [9.426, 4.873, 5.674], [7.753, 7.099, 6.214], [1.462, 5.516, 9.637], [9.115, 5.545, 2.455], [8.464, 0.318, 0.564], [6.6, 10.84, 9.364], [7.367, 9.257, 2.137], [1.381, 4.484, 5.497], [9.966, 6.661, 9.957], [3.395, 7.477, 7.58], [10.756, 5.656, 7.593], [7.56, 3.52, 6.562], [3.243, 4.371, 0.865], [0.333, 7.51, 1.689], [9.745, 0.271, 6.018], [10.061, 2.843, 7.631], [2.406, 8.767, 3.882], [0.126, 2.33, 4.397], [0.636, 0.797, 7.892], [0.963, 7.878, 8.67], [9.25, 4.338, 0.016], [4.956, 6.423, 0.41], [5.724, 10.61, 3.744], [1.184, 7.471, 6.151], [5.836, 7.833, 4.489], [5.541, 10.427, 6.448], [6.908, 5.017, 4.448], [5.812, 4.314, 9.998], [3.507, 4.997, 8.427], [8.257, 2.895, 4.08], [7.817, 9.09, 7.579], [0.223, 6.523, 4.161], [5.933, 0.362, 1.244], [8.3, 5.106, 8.612]], "Si": [[1.954, 8.151, 7.417], [8.121, 4.086, 5.109], [5.883, 10.014, 2.259], [9.367, 10.192, 4.865], [2.023, 0.104, 8.274], [0.312, 6.445, 8.985], [5.928, 5.909, 10.144], [7.87, 0.667, 10.043], [3.908, 5.709, 1.483], [8.741, 5.598, 10.058], [4.372, 6.221, 7.751]]}}, "notes_on_the_results": {"known_limit": "Over the 6 cells of amorphous Al₄₆Si₂₉B₁₄Ca₁₁ oxide, 3 of the 32 B atoms have only two neighbours. The learned potential's fast quench often leaves such atoms, so boron's coordination here, and the properties that depend on it, needn't be a real glass's."}, "run_times": ["melt and quench on the learned potential PET-MAD-S 1.6 (with VASP's single points, to correct its pressure), 6 runs (96 to 101 atoms): 4,378 to 6,120 s each on 4 vCPUs (AMD EPYC, Intel Xeon).", "r²SCAN+rVV10 relaxation in VASP, 6 runs (96 to 101 atoms): 286 to 486 s each on 16 vCPUs (AMD EPYC, Intel Xeon).", "r²SCAN response to a field in VASP, 4 runs (96 to 101 atoms): 1,073 to 1,698 s each on 16 vCPUs (AMD EPYC).", "r²SCAN response to a field in VASP (again, by damped steps, as the Born charges had missed their sum rule), 2 runs (96 to 101 atoms): 1,973 to 2,256 s each on 16 vCPUs (AMD EPYC).", "r²SCAN+rVV10 force constants in VASP, 4 runs (96 to 101 atoms): 439 to 798 s each on 16 vCPUs (AMD EPYC).", "r²SCAN+rVV10 elastic constants in VASP, with no result: 1,570 s on 16 vCPUs (AMD EPYC).", "HSE06 levels in VASP, 4 runs (96 to 101 atoms): 103 to 265 s each on 16 vCPUs (AMD EPYC).", "r²SCAN optical spectrum in VASP, 4 runs (96 to 101 atoms): 411 to 645 s each on 16 vCPUs (AMD EPYC, Intel Xeon).", "r²SCAN+rVV10 elastic constants in VASP, 5 runs (96 to 101 atoms): 739 to 1,119 s each on 16 vCPUs (AMD EPYC, Intel Xeon)."]}